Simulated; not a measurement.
{"formula": "MgMnIr2", "space_group": "P4/mmm", "property": "electric field gradients and quadrupole couplings", "method": {"name": "r²SCAN", "program": "dft", "known_error": "These runs use the DFT code's usual PAW data, as the ground state did."}, "notes": ["The gradients are for atoms at rest. Vzz is the tensor's principal value of largest size. A coupling is the size of eQVzz/h, for the isotope's tabulated quadrupole moment Q (Stone, IAEA, INDC(NDS)-0833, 2021).", "Spin–orbit coupling is left out, which can move the gradients at and beside Ir. In our tests it moved some heavy elements' by next to nothing, and Bi's in Bi₂Se₃ by over half.", "The remaining notes are on the crystal's structure and ground state.", "r²SCAN can give a metal moments that are too large, or that the real one lacks, and can choose the wrong order."], "caution": "Some of these results are doubtful; see the notes after them.", "values": {"sites": {"Mg": {"Vzz_1e21_V_per_m2": 0.03}, "Mn": {"Vzz_1e21_V_per_m2": 0.64, "asymmetry": 0.4, "isotope": "55Mn", "quadrupole_coupling_size_MHz": 5.14, "highest_NQR_line_MHz": 1.5}, "Ir": {"Vzz_1e21_V_per_m2": -5.75, "asymmetry": 0.55, "isotope": "191Ir", "quadrupole_coupling_size_MHz": 113, "highest_NQR_line_MHz": 59.5}}}, "structure": {"cell": {"a": 4.303, "c": 3.044}, "sites": [["Mg", "1a", 0, 0, 0], ["Mn", "1c", 0.5, 0.5, 0], ["Ir", "2e", 0, 0.5, 0.5]], "relaxed_in": "r²SCAN", "starting_structure": "a calculated one from the Open Quantum Materials Database"}, "ground_state": {"method": "r²SCAN", "program": "dft", "energy_above_hull_meV_per_atom": 42, "magnetic_order": "antiferromagnetic"}, "notes_on_the_results": {"notes": ["By Löwdin's projections in the DFT code, Ir's d orbitals hold 8.34 electrons, and dxy + dx²−y² − (dxz + dyz)/2 − dz² is +0.14, with z along the axis of Vzz. These counts move charge from anions to cations, so they compare only between sites with like neighbours, and to about 0.03 electron. A positive imbalance makes Vzz more positive, but uneven p orbitals, which aren't counted, often outweigh it.", "The gradient at Ir is less sure than the known error says.", "At Mg and Mn, a coarser mesh of k-points may change the gradient by up to a quarter, or by 0.04 × 10²¹ V/m² where it is small.", "At Mg the asymmetry comes out as 0.99, and 25Mg's coupling and highest NQR line as 0.138 and 0.037 MHz. Only Vzz is given as a value, and it shows only that the gradient is near zero, since in a metal so small a one may be mostly the k-mesh's noise.", "The gradients are those of the magnetic state, whose order, uneven filling of the orbitals or slight distortion can give a site a gradient or an asymmetry that the structure's symmetry forbids. Where it makes a site's atoms differ, the largest is given. Vzz runs from −5.75 to +3.53 at Ir. An NQR line leaves out the hyperfine field of that order, which would split it.", "Where the asymmetry is near 1, Vzz's sign and axis say little."]}, "run_times": {"this_property": ["r²SCAN single point with electric field gradients (16 atoms, 864 k-points, spin-polarised): 2.6 min on 16 vCPUs (Intel Xeon).", "r²SCAN single point with electric field gradients on a coarser k-mesh as a check (16 atoms, 384 k-points, spin-polarised): 78 s on 16 vCPUs (Intel Xeon).", "r²SCAN single point (16 atoms, 1,024 k-points, spin-polarised): 83 s on 16 vCPUs (AMD EPYC).", "Together these used 85 vCPU-minutes."]}}